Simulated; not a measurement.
{"material": "amorphous Ge₃₁Si₇S₆₂", "family": "chalcogenide glasses", "design": {"Ge": 31, "As": 0, "Sb": 0, "Si": 7, "Ga": 0, "chalcogens": {"S": 100}}, "nominal_atomic_percent": {"Ge": 31, "Si": 7, "S": 62.0}, "method": "A learned potential (a NEP fitted to r²SCAN-D3) cooled 16 melts of about 400 atoms from 1400 K at 0.5 K/ps in LAMMPS. The melts were cooled under 0.1 GPa, which was then released. The densities and neighbours are the potential's, at 300 K, over the 16 that stayed amorphous. The mean coordination counts an atom's neighbours, which lie within 1.18 times the sum of the covalent radii. The neighbours are counted in the same way. The rest are means over small cells, which the potential quenched faster. r²SCAN-D3 in the DFT code relaxed the atoms without spin, in a cell whose volume the potential had set, and HSE06 was run on the result. A gap lies between a cell's highest filled and lowest empty levels at Γ. The gap without tail states leaves about four orbitals per hundred atoms out of each band. The formation energy is from the elements' crystals, with no correction. The quench is many orders of magnitude faster than any real melt's, and the glass has no hydrogen or pores, so a deposited film may be denser or lighter. This composition may crystallise or unmix when it is really melted. In tests r²SCAN-D3 lowered the potential's resting cells by 20 to 75 meV/atom, so the potential's structures are approximate.", "check_against_measurements": {"summary": "This method's density was compared with 44 bulk chalcogenide glasses. It was 5% low on average and 12% low at worst, and a change between any two was off by 4.4% (root mean square). Between like glasses of one series it did no better than keeping the volume of an atom constant. The error follows the composition, for a reason that is unchecked. Ge–As–Se glasses with at most 25% Ge and at least 60% Se were 6 to 10% too light and GeS₂ 12%, while selenides with 33 to 40% Ge were within 2%, glasses with Ga within about 3%, and tellurides 0 to 5% too light. The number density is the same quantity over the known mean mass, so it has the same errors. No deposited film was compared, and nor was any gap, formation energy or coordination number.", "properties": {"density": {"bar": "met", "least_change_taken_as_resolved": "13%"}, "number density": {"bar": "met", "least_change_taken_as_resolved": "13%"}}}, "density_g_per_cm3": {"mean": 2.709, "standard_error": 0.012}, "atoms_per_nm3": {"mean": 36.783, "standard_error": 0.162}, "mean_coordination": {"mean": 2.711, "standard_error": 0.005}, "formation_energy_ev_per_atom": {"mean": -0.341, "standard_error": 0.004}, "r2scan_gap_ev": {"mean": 1.309, "standard_error": 0.103}, "r2scan_gap_without_tail_states_ev": {"mean": 2.234, "standard_error": 0.081}, "hse06_gap_ev": {"mean": 1.806, "standard_error": 0.128}, "hse06_gap_without_tail_states_ev": {"mean": 2.848, "standard_error": 0.084}, "each_glass_density_g_per_cm3": [2.65, 2.698, 2.696, 2.763, 2.647, 2.713, 2.741, 2.721, 2.755, 2.649, 2.754, 2.766, 2.787, 2.69, 2.649, 2.673], "neighbours": {"Ge": {"Ge": {"number": 0.333, "distance_angstrom": 2.565}, "Si": {"number": 0.006, "distance_angstrom": 2.651}, "S": {"number": 3.295, "distance_angstrom": 2.288}}, "Si": {"Ge": {"number": 0.025, "distance_angstrom": 2.651}, "Si": {"number": 0.022, "distance_angstrom": 2.584}, "S": {"number": 3.996, "distance_angstrom": 2.133}}, "S": {"Ge": {"number": 1.648, "distance_angstrom": 2.288}, "Si": {"number": 0.451, "distance_angstrom": 2.133}}}, "small_cells": {"asked": 6, "relaxed": 6, "with_hse06": 6, "whose_relaxation_ended_early": 0, "with_crystalline_order": 0}, "run_times": ["a learned potential's quench at 0.5 K/ps in LAMMPS, 4 melts to a run, 4 runs (400 atoms): 4,665 to 4,936 s each on 4 vCPUs (AMD EPYC, Intel Xeon).", "a learned potential's quench of 6 small cells in LAMMPS (81 atoms): 266 s on 4 vCPUs (Intel Xeon).", "r²SCAN-D3 relaxation, 6 runs (80 to 81 atoms): 86 to 373 s each on 16 vCPUs (AMD EPYC, Intel Xeon).", "r²SCAN-D3 single point, 6 runs (80 to 81 atoms): 7 to 14 s each on 16 vCPUs (AMD EPYC).", "HSE06 single point, 6 runs (80 to 81 atoms): 17 to 62 s each on 16 vCPUs (AMD EPYC, Intel Xeon)."]}